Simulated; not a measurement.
{"material": "amorphous Si₀.₆Al₀.₄O₁.₁N₀.₄₇ on 4H-SiC", "family": "amorphous insulators on GaN and silicon carbide", "design": {"channel": "4H-SiC", "host": "Si", "guest": "Al", "share": 0.4, "nitrogen": 0.3}, "what": "one cell of amorphous Si₀.₆Al₀.₄O₁.₁N₀.₄₇", "formula": "Al19N23O52Si29", "method": "Quenched from the melt with the learned potential PET-MAD, which also gave the vibrations, and relaxed with its cell in r²SCAN (our DFT code). The gap with vibrations is from one snapshot, so its difference from the gap at rest is noisy. A gap is at Γ. It passes over one filled level for every 20 anions, and up to as many empty ones that are spread over fewer than ten atoms. The optical permittivity is from r²SCAN in VASP.", "check_against_measurements": {"summary": "Barriers for holes were compared with 18 photoemission values from three groups, mostly of simple oxides on GaN. A change of insulator within one group's values was 0.63 eV off, against 1.03 eV for predicting no change, but among the metal oxides alone it was hardly better than predicting no change. Barriers for electrons failed the same check (1.6 eV off, no better than no change), and oxynitrides, the interface's own dipole and the other properties are unchecked.", "properties": {"barrier for holes": {"bar": "missed, with an error in a change of 0.63 eV, where 0.5 was allowed and predicting no change gives 1.03", "least_change_taken_as_resolved": "0.65 eV"}}, "failed": {"barrier for electrons": "an error in a change of 1.63 eV, against a bar of 0.50 and 1.60 for predicting no change"}}, "known_limit": "Against 12 measured cases on GaN and SiC, ten of this method's conduction edges were within about 0.8 eV, as often high as low. MgO's was about 3 eV too low, and that of an oxide of Al and Ti 1.5 eV too high. So a change in the barrier for electrons between insulators was no better than predicting none.", "caveats": ["By our own rule, a cell is partly crystallised if its cations' strongest Bragg peak is over half a perfect crystal's. Glassy ones have 0.15 to 0.4 of it, and some lie between.", "The hybrid's gaps of these glasses can miss those of real films by about 2 eV either way. Silica's is 9.9 eV against a measured 8.9 (Afanas'ev and Stesmans, 2000), and MgO's barriers on GaN are 2.3 eV for holes and 0.1 for electrons, against a measured 1.2 and 2.8 (Supardan and colleagues, 2019)."], "quench_ps": 14.1, "partly_crystallised": false, "density_g_cm3": 2.455, "optical_permittivity_zz": 2.598, "gap_ev": {"r2scan": 3.393, "hse06": 4.285, "dielectric_dependent_pbe0": 6.23, "dielectric_dependent_pbe0_with_vibrations": 5.755}, "cations": {"Al": {"anions_around": 4.105, "median_bond_angstrom": 1.829}, "Si": {"anions_around": 4.0, "median_bond_angstrom": 1.667}}, "largest_force_left_ev_angstrom": 0.038, "structure_from_learned_potential": {"lattice_angstrom": [[11.886, 0.0, 0.0], [0.0, 11.886, 0.0], [0.0, 0.0, 11.886]], "sites_fractional": [["O", 0.5014, 0.4664, 0.2174], ["O", 0.2815, 0.3474, 0.6236], ["Si", 0.5687, 0.7393, 0.1115], ["N", 0.4817, 0.2482, 0.5475], ["Si", 0.637, 0.5436, 0.5378], ["O", 0.9018, 0.3601, 0.5321], ["O", 0.6895, 0.8078, 0.1616], ["Al", 0.0459, 0.542, 0.711], ["Al", 0.7286, 0.0529, 0.3768], ["O", 0.0402, 0.6161, 0.5876], ["O", 0.5789, 0.304, 0.8407], ["O", 0.1128, 0.7278, 0.3961], ["Si", 0.5919, 0.6426, 0.7691], ["Al", 0.9095, 0.1443, 0.7869], ["O", 0.1584, 0.0701, 0.3694], ["Al", 0.7382, 0.0657, 0.5915], ["O", 0.1185, 0.8228, 0.1466], ["Si", 0.2327, 0.7888, 0.4113], ["O", 0.3969, 0.8358, 0.6101], ["Al", 0.1018, 0.1556, 0.8878], ["N", 0.6753, 0.402, 0.5728], ["O", 0.6553, 0.1776, 0.008], ["O", 0.5829, 0.5499, 0.4118], ["Si", 0.1705, 0.7021, 0.116], ["O", 0.5122, 0.4377, 0.0042], ["O", 0.6624, 0.1061, 0.7996], ["Al", 0.1396, 0.2685, 0.666], ["O", 0.0016, 0.6235, 0.8277], ["N", 0.1241, 0.1515, 0.576], ["N", 0.9658, 0.9986, 0.2634], ["O", 0.7928, 0.921, 0.8663], ["Al", 0.0833, 0.9346, 0.7364], ["Si", 0.8349, 0.4127, 0.1851], ["O", 0.0051, 0.9493, 0.6097], ["O", 0.846, 0.35, 0.3038], ["O", 0.7388, 0.6918, 0.3342], ["Al", 0.8775, 0.8752, 0.5748], ["Si", 0.0719, 0.7296, 0.8903], ["O", 0.2935, 0.8513, 0.307], ["N", 0.3419, 0.0526, 0.5262], ["Si", 0.5133, 0.4507, 0.35], ["O", 0.1721, 0.4748, 0.7446], ["Si", 0.4738, 0.8286, 0.8807], ["O", 0.8918, 0.9474, 0.0738], ["N", 0.0366, 0.2642, 0.7799], ["O", 0.7512, 0.9172, 0.6526], ["Si", 0.3041, 0.9291, 0.5901], ["O", 0.2402, 0.1184, 0.8651], ["Si", 0.8347, 0.6605, 0.4311], ["O", 0.2338, 0.9699, 0.707], ["Si", 0.6182, 0.2876, 0.4975], ["O", 0.7354, 0.1098, 0.2346], ["Si", 0.3066, 0.5543, 0.4655], ["Si", 0.9695, 0.6212, 0.2348], ["O", 0.9105, 0.7416, 0.197], ["O", 0.1221, 0.8042, 0.7906], ["N", 0.7803, 0.5787, 0.5358], ["N", 0.505, 0.7494, 0.2456], ["N", 0.7059, 0.3805, 0.1331], ["Si", 0.7647, 0.838, 0.7656], ["Si", 0.5939, 0.476, 0.1108], ["O", 0.8676, 0.1276, 0.6488], ["N", 0.5623, 0.6225, 0.6257], ["O", 0.1637, 0.6802, 0.9799], ["N", 0.0075, 0.0323, 0.8453], ["Al", 0.6341, 0.812, 0.3047], ["Si", 0.3697, 0.7384, 0.2706], ["O", 0.9626, 0.1662, 0.4171], ["N", 0.4667, 0.7094, 0.7978], ["N", 0.3898, 0.442, 0.4327], ["Si", 0.0388, 0.1063, 0.3132], ["Si", 0.321, 0.0265, 0.8086], ["O", 0.1741, 0.5215, 0.4507], ["Al", 0.8567, 0.6427, 0.7578], ["Si", 0.2242, 0.1253, 0.476], ["Al", 0.7627, 0.6772, 0.1788], ["N", 0.9524, 0.5894, 0.3731], ["O", 0.0774, 0.2209, 0.0127], ["O", 0.648, 0.9352, 0.3717], ["N", 0.5061, 0.8, 0.0093], ["O", 0.8888, 0.7827, 0.709], ["O", 0.054, 0.2128, 0.228], ["O", 0.8352, 0.0035, 0.4838], ["Al", 0.9107, 0.3553, 0.804], ["Si", 0.4586, 0.1119, 0.5946], ["O", 0.3271, 0.5708, 0.614], ["Al", 0.4311, 0.6999, 0.6491], ["Si", 0.522, 0.4238, 0.8691], ["O", 0.2945, 0.6809, 0.1692], ["N", 0.7204, 0.1883, 0.4705], ["O", 0.9757, 0.7959, 0.955], ["Si", 0.5637, 0.0276, 0.7463], ["O", 0.0885, 0.6041, 0.176], ["N", 0.5845, 0.0473, 0.6047], ["N", 0.43, 0.086, 0.7394], ["O", 0.6075, 0.5183, 0.825], ["N", 0.6418, 0.61, 0.1058], ["O", 0.57, 0.9061, 0.8064], ["O", 0.8577, 0.551, 0.1821], ["N", 0.8886, 0.4837, 0.7183], ["Al", 0.92, 0.9289, 0.932], ["Al", 0.8535, 0.2706, 0.4251], ["Al", 0.985, 0.8735, 0.1724], ["Si", 0.6781, 0.2159, 0.88], ["N", 0.3344, 0.6802, 0.4089], ["O", 0.3989, 0.4402, 0.797], ["O", 0.2073, 0.8691, 0.517], ["O", 0.2789, 0.2436, 0.4315], ["N", 0.7186, 0.7043, 0.7933], ["N", 0.8151, 0.2522, 0.8518], ["O", 0.8724, 0.1841, 0.1005], ["Al", 0.8576, 0.0515, 0.1689], ["Al", 0.7198, 0.2238, 0.1275], ["O", 0.9486, 0.3794, 0.1117], ["O", 0.3628, 0.9168, 0.8758], ["Al", 0.9758, 0.086, 0.5495], ["Si", 0.9947, 0.251, 0.1115], ["Si", 0.8166, 0.4476, 0.589], ["Si", 0.3018, 0.464, 0.7063], ["Si", 0.0684, 0.6123, 0.4557], ["Si", 0.3653, 0.3185, 0.5022], ["O", 0.5793, 0.334, 0.3724], ["O", 0.8833, 0.7762, 0.4733]]}, "structure_after_r2scan": {"lattice_angstrom": [[11.741, 0.133, -0.098], [0.133, 11.789, 0.204], [-0.098, 0.204, 12.133]], "sites_fractional": [["O", 0.5026, 0.4764, 0.2137], ["O", 0.3108, 0.3486, 0.6135], ["Si", 0.5668, 0.747, 0.1109], ["N", 0.4874, 0.2451, 0.5319], ["Si", 0.6352, 0.5467, 0.5335], ["O", 0.9048, 0.3601, 0.5314], ["O", 0.6874, 0.8168, 0.1602], ["Al", 0.0446, 0.531, 0.7053], ["Al", 0.7345, 0.0547, 0.3773], ["O", 0.0462, 0.6141, 0.5875], ["O", 0.5623, 0.2988, 0.852], ["O", 0.1111, 0.7351, 0.398], ["Si", 0.593, 0.6362, 0.7641], ["Al", 0.9004, 0.1388, 0.7914], ["O", 0.1568, 0.0747, 0.3828], ["Al", 0.7407, 0.0654, 0.5888], ["O", 0.1199, 0.8202, 0.1359], ["Si", 0.2316, 0.7974, 0.409], ["O", 0.3958, 0.8391, 0.6097], ["Al", 0.0963, 0.1474, 0.8934], ["N", 0.6758, 0.4016, 0.5674], ["O", 0.6511, 0.178, 0.0183], ["O", 0.5827, 0.5597, 0.408], ["Si", 0.1721, 0.6958, 0.1173], ["O", 0.5131, 0.45, 0.0033], ["O", 0.6508, 0.0979, 0.8206], ["Al", 0.1217, 0.278, 0.6777], ["O", 0.0136, 0.6094, 0.8243], ["N", 0.12, 0.1695, 0.5798], ["N", 0.9701, 0.9968, 0.2641], ["O", 0.791, 0.91, 0.8668], ["Al", 0.082, 0.9303, 0.7446], ["Si", 0.8386, 0.415, 0.1838], ["O", 0.0083, 0.9501, 0.6163], ["O", 0.8524, 0.3526, 0.3023], ["O", 0.7414, 0.6998, 0.3329], ["Al", 0.8822, 0.8731, 0.5793], ["Si", 0.0737, 0.7169, 0.8929], ["O", 0.2857, 0.8582, 0.301], ["N", 0.3391, 0.0606, 0.5294], ["Si", 0.5167, 0.461, 0.3445], ["O", 0.1656, 0.4355, 0.7174], ["Si", 0.4736, 0.8218, 0.8754], ["O", 0.8982, 0.9466, 0.0741], ["N", 0.0233, 0.2565, 0.7895], ["O", 0.7546, 0.9156, 0.6539], ["Si", 0.3001, 0.9342, 0.5883], ["O", 0.235, 0.1138, 0.8603], ["Si", 0.8358, 0.6649, 0.4317], ["O", 0.2288, 0.9701, 0.7027], ["Si", 0.6218, 0.289, 0.491], ["O", 0.74, 0.111, 0.2364], ["Si", 0.3101, 0.5598, 0.463], ["Si", 0.9721, 0.6207, 0.2406], ["O", 0.9138, 0.7445, 0.2011], ["O", 0.1267, 0.7988, 0.8004], ["N", 0.7794, 0.58, 0.5317], ["N", 0.5033, 0.7611, 0.2419], ["N", 0.7084, 0.3852, 0.1315], ["Si", 0.7646, 0.8329, 0.7654], ["Si", 0.595, 0.4845, 0.1099], ["O", 0.8658, 0.1276, 0.6521], ["N", 0.5607, 0.6215, 0.6229], ["O", 0.1649, 0.6658, 0.9863], ["N", 0.0037, 0.0235, 0.8504], ["Al", 0.6333, 0.8203, 0.3006], ["Si", 0.368, 0.746, 0.27], ["O", 0.9601, 0.163, 0.4175], ["N", 0.4673, 0.7034, 0.7951], ["N", 0.3944, 0.4497, 0.4247], ["Si", 0.038, 0.1051, 0.3176], ["Si", 0.3175, 0.0253, 0.8017], ["O", 0.1778, 0.5255, 0.448], ["Al", 0.8607, 0.6369, 0.7597], ["Si", 0.22, 0.1404, 0.4819], ["Al", 0.7646, 0.6842, 0.1809], ["N", 0.9539, 0.5913, 0.3769], ["O", 0.0781, 0.2109, 0.0171], ["O", 0.6502, 0.9395, 0.3704], ["N", 0.5026, 0.7999, 0.0043], ["O", 0.8936, 0.7772, 0.7118], ["O", 0.054, 0.2113, 0.23], ["O", 0.838, 0.0023, 0.4881], ["Al", 0.8985, 0.3506, 0.8087], ["Si", 0.4594, 0.115, 0.5944], ["O", 0.3235, 0.5719, 0.6119], ["Al", 0.4292, 0.7009, 0.649], ["Si", 0.5163, 0.4255, 0.8725], ["O", 0.2979, 0.68, 0.1738], ["N", 0.7248, 0.1889, 0.4667], ["O", 0.9691, 0.7771, 0.9512], ["Si", 0.5624, 0.0265, 0.7501], ["O", 0.0923, 0.6012, 0.1848], ["N", 0.5893, 0.0535, 0.6138], ["N", 0.4263, 0.0863, 0.735], ["O", 0.6086, 0.5079, 0.8182], ["N", 0.6449, 0.6177, 0.1092], ["O", 0.5701, 0.8977, 0.8001], ["O", 0.8613, 0.5537, 0.1856], ["N", 0.8875, 0.4797, 0.7156], ["Al", 0.9182, 0.917, 0.9358], ["Al", 0.856, 0.2747, 0.4244], ["Al", 0.9914, 0.8739, 0.1769], ["Si", 0.6675, 0.2109, 0.8899], ["N", 0.3371, 0.6888, 0.4091], ["O", 0.3898, 0.4441, 0.8012], ["O", 0.2066, 0.8765, 0.5112], ["O", 0.2744, 0.2554, 0.4284], ["N", 0.7201, 0.697, 0.7894], ["N", 0.8028, 0.2469, 0.8544], ["O", 0.8721, 0.1851, 0.1009], ["Al", 0.8589, 0.0494, 0.167], ["Al", 0.7192, 0.2273, 0.1304], ["O", 0.9506, 0.3799, 0.1098], ["O", 0.3608, 0.9116, 0.8662], ["Al", 0.9779, 0.0901, 0.5557], ["Si", 0.9965, 0.2486, 0.1117], ["Si", 0.8169, 0.447, 0.5864], ["Si", 0.3069, 0.4548, 0.6949], ["Si", 0.0703, 0.6164, 0.4573], ["Si", 0.3707, 0.3234, 0.4919], ["O", 0.5874, 0.3435, 0.3677], ["O", 0.8858, 0.7767, 0.4786]]}, "run_times": ["r²SCAN and HSE06 on the channel's crystal in our DFT code (8 atoms): 8 s on 16 vCPUs (Intel Xeon).", "melt, quench and vibrations of the glass with PET-MAD, 6 runs (123 atoms): 1,863 to 3,898 s each on 4 vCPUs (AMD EPYC).", "r²SCAN relaxation of the glass in our DFT code, 6 runs (123 atoms): 107 to 436 s each on 16 vCPUs (AMD EPYC, Intel Xeon).", "levels of the glass in our DFT code, once with HSE06 and twice with dielectric-dependent PBE0, 6 runs (123 atoms): 166 to 406 s each on 16 vCPUs (AMD EPYC, Intel Xeon).", "melt and quench of the insulator on the channel with PET-MAD, 10 runs (294 atoms): 638 to 1,647 s each on 16 vCPUs (AMD EPYC, Intel Xeon).", "r²SCAN relaxation of the stack in our DFT code, 10 runs (390 atoms): 145 to 636 s each on 16 vCPUs (AMD EPYC, Intel Xeon)."]}